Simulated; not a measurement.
{"formula": "Y3SiS2", "space_group": "Immm", "property": "Bader charges", "method": {"name": "r²SCAN, with Bader's analysis of the density", "program": "our DFT code", "known_error": "In our tests on over 100 crystals, our DFT code's and VASP's mean charges of an element differed by 0.01 e in the median, and by about 0.3 e at most, in perchlorates, where our DFT code's match a calculation with all the electrons."}, "notes": ["A Bader charge is not an oxidation state: in a salt it's usually smaller, and in an alloy it also counts how the atoms share the space.", "Our own script averages the atoms' charges, and gives any maximum of the density on a bond between two like atoms of a non-metal or metalloid to those atoms.", "Electrons between the atoms, as in an electride, count as an atom's unless the density has a maximum there."], "values": {"mean_charges_e": {"Y": 1.77, "Si": -2.13, "S": -1.58}, "mean_basin_volumes_Å3": {"Y": 15.5, "Si": 32.9, "S": 28.1}}, "structure": {"cell": {"a": 4.006, "b": 5.639, "c": 12.016}, "sites": [["Y", "2a", 0, 0, 0], ["Y", "4i", 0, 0, 0.336], ["Si", "2d", 0.5, 0, 0.5], ["S", "4j", 0.5, 0, 0.1675]], "relaxed_in": "r²SCAN", "starting_structure": "a calculated one from the Materials Project"}, "ground_state": {"method": "r²SCAN", "program": "our DFT code", "energy_above_hull_meV_per_atom": 0, "magnetic_order": "none"}, "run_times": {"this_property": ["Our DFT code, r²SCAN single point with Bader charges (6 atoms, 648 k-points): 7 s on 4 vCPUs (AMD EPYC)."]}}